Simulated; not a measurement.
{"property": "core-level binding energies and their shifts (XPS)", "surface": "bare W(110)", "species": "SiF4 (silicon tetrafluoride), after a reaction on the surface. It is split into F3Si (bonded to the surface's W) and F (bonded to the surface's W). Within the adsorbate 1 Si–F bond opened.", "structure_from": "r²SCAN+rVV10 in our DFT code relaxed it, after a search with a learned potential. That search was for the whole adsorbate and met this product on the way, so other products may lie lower, and the barrier to it wasn't calculated. In that functional it lies at -1.27 eV from the clean slab and the free adsorbate.", "series": ["Core levels of the products of the adsorption of the compounds SiX4 on bare W(110), changing the ligands", "Core levels of the products of the adsorption of the compounds MF4 on bare W(110), changing the central atom M", "Core levels of the products of the adsorption of SiF4 on the close-packed faces of bare metals, changing the metal", "Core levels of the products of the adsorption of SiF4 on the metals, nitrides and oxides that meet in selective deposition, changing the surface"], "slab": "The slab was cut from the bulk crystal, with 4 atomic layers. The lowest 2 are held at the bulk's places. Here its cell has 64 W, Si and 4 F in all, on 1.13 nm², which makes 0.88 of the added species per nm².", "definition": "A binding energy is the energy that takes one electron out of that atom's core shell, with the other electrons relaxed and the nuclei held, as in the main line of an X-ray photoelectron spectrum (XPS). It counts from the Fermi level. For a shift from a gas, the clean face's work function is added. A shift is this line less the other, so that a positive one is a higher binding energy. Its initial-state part is the change in the depth of the shell's Kohn–Sham level without a hole, and its final-state part is the rest, which is negative where the hole is better screened. Satellites, multiplets and vibrations are left out.", "method": "Plane-wave PAW DFT in VASP 6.6.1, in r²SCAN, RPBE and PBEsol, all on that one structure, with a cutoff of 450 eV, real-space projectors, Gaussian smearing of 0.15 eV, a Γ-centred 3×3 mesh, and the Coulomb kernel cut off across the vacuum. The PAW files are W_sv_GW, Si_GW and F. Each energy is the difference of two self-consistent total energies, with and without the hole (ΔSCF). The hole is spherical and has no spin, and the rest of the core is frozen. The runs have no spin. The electron goes to the Fermi level. Our own classical correction, for a charge and its mirror image with the calculated dipole, takes out the repulsion of the hole's periodic images. Charges are Bader's, from critic2, and count the hole's own. They're only a rough guide to a shift, since a hole makes its atom's basin swell, and the border between two atoms of one element moves easily. So a species' gain of Bader electrons overstates what the hole draws from the slab, most of all where its atom is bonded to the surface. A bond here is a distance within about 0.4 Å of the sum of two covalent radii.", "scale": "The calculation gives only differences, so each functional is made to match one measured line of each element, which no shift depends on: Si 2p3/2 at 107.1 eV in SiH4 gas (our estimate from the 107.3 eV that Ozaki et al., 2016 give for Si 2p, which we take for the doublet's centre); F 1s at 694.31 eV in HF gas (as given by Beach, 1985); W 4f7/2 at 31.4 eV from the Fermi level in tungsten (as given by the X-Ray Data Booklet).", "known_errors": "Our lab check was on faces of metals, clean and with atoms or small molecules. r²SCAN missed 19 measured shifts of the substrate's own top atoms by 0.07 eV on average, or 20% of their mean size (RPBE by 0.06 eV and PBEsol by 0.06 eV), and by 0.1 at most, and had the right sign in 15 of the 15 of 0.2 eV or more. It missed 34 binding energies by 0.20 eV on average, or 0.05% (RPBE by 0.26 eV and PBEsol by 0.27 eV), and by 0.7 at most. In a change of those from one species or surface to another it missed by 0.29 eV, or 23% of the changes' mean size. That met our own marks. It had no case like this one, with such a species on this sort of substrate, so these values' errors may be larger. On the molecules by which we chose the PAW files, r²SCAN's shifts differed on average from those of all-electron PySCF, whose whole core relaxes, by 0.18 eV for Si (7%; 6 molecules; 0.11 eV in the final-state part alone), 0.03 eV for F (3%; 8 molecules; 0.01 eV in the final-state part alone) and 0.07 eV for W (1%; 4 molecules; 0.03 eV in the final-state part alone). In tests on Al, Cu or Ru, a line moved by 0.02 eV on average and 0.07 at most with the holes twice as far apart, at the same coverage (6 holes, in PBEsol); by 0.01 eV on average and 0.02 at most with a finer k-mesh (6 holes, in PBEsol); by 0.04 eV on average and 0.14 at most with a cutoff of 600 eV and exact projectors (6 holes, in r²SCAN). At the top of a tall species the holes' distance moved one by 0.11 eV. No thicker slab of a metal was tested. No shift of a surface species from a free molecule was checked against measurements, and such a one also has the error of the face's vacuum level. The lines are for this coverage, and include the field of the species in the other cells. In three PBEsol tests outside metals, a quarter of the coverage moved a line by 0.14 to 0.37 eV, or 14 to 27% of the species' change to the vacuum level. A line also depends on its structure: bonds 0.02 Å shorter moved one molecule's Hf 4f by 0.22 eV.", "substrate": {"about": "Its own lines are of a hole in a supercell of 64 atoms of the bulk crystal, at the slab's calculated lattice. The scales' crystals have lattices of their own, so even a pure metal's line can differ a little from the one that sets its scale.", "binding_energy_eV": {"W 4f7/2": {"r²SCAN": 31.39, "RPBE": 31.39, "PBEsol": 31.39}}, "clean_face's_work_function_eV": {"r²SCAN": 4.92, "RPBE": 4.68, "PBEsol": 4.92}, "work_function_with_the_species_in_r²SCAN_eV": 5.25}, "lines": [{"line": "Si 2p3/2", "atom": "Si1", "which_is": "Si in F3Si, bonded to 3 F, and to W of the surface", "atoms_like_it_with_itself": 1, "bond_lengths_ang": {"F": [1.58, 1.66, 1.66], "surface W": [2.48]}, "height_over_the_clean_face's_outermost_heavy_atom_ang": 2.2, "binding_energy_eV": {"r²SCAN": 101.79, "RPBE": 101.73, "PBEsol": 101.72}, "shifts": [{"from": "free SiF4's Si bonded to 4 F", "eV": {"r²SCAN": -5.17, "RPBE": -5.13, "PBEsol": -4.96}, "initial-state_part_in_r²SCAN_eV": -1.12, "final-state_part_in_r²SCAN_eV": -4.05}], "in_r²SCAN": {"bader_charge_without_and_with_the_hole_e": [2.0, 1.86], "species'_gain_of_bader_electrons_with_the_hole": 0.92, "correction_for_the_hole's_images_already_included_eV": -0.01}}, {"line": "F 1s", "atom": "F2", "which_is": "F, bonded to 2 W of the surface", "atoms_like_it_with_itself": 1, "bond_lengths_ang": {"surface W": [2.12, 2.14]}, "height_over_the_clean_face's_outermost_heavy_atom_ang": 1.7, "binding_energy_eV": {"r²SCAN": 684.18, "RPBE": 684.21, "PBEsol": 684.32}, "shifts": [{"from": "free SiF4's F bonded to Si", "eV": {"r²SCAN": -5.47, "RPBE": -5.45, "PBEsol": -5.29}, "initial-state_part_in_r²SCAN_eV": -0.67, "final-state_part_in_r²SCAN_eV": -4.8}], "in_r²SCAN": {"bader_charge_without_and_with_the_hole_e": [-0.73, -0.07], "species'_gain_of_bader_electrons_with_the_hole": 0.42, "correction_for_the_hole's_images_already_included_eV": 0.0}}, {"line": "F 1s", "atom": "F3", "which_is": "F in F3Si, bonded to Si, and to W of the surface", "atoms_like_it_with_itself": 2, "bond_lengths_ang": {"Si": [1.66], "surface W": [2.41]}, "height_over_the_clean_face's_outermost_heavy_atom_ang": 2.4, "binding_energy_eV": {"r²SCAN": 685.8, "RPBE": 685.71, "PBEsol": 685.78}, "shifts": [{"from": "free SiF4's F bonded to Si", "eV": {"r²SCAN": -3.85, "RPBE": -3.95, "PBEsol": -3.83}, "initial-state_part_in_r²SCAN_eV": -0.17, "final-state_part_in_r²SCAN_eV": -3.68}], "in_r²SCAN": {"bader_charge_without_and_with_the_hole_e": [-0.86, -0.1], "species'_gain_of_bader_electrons_with_the_hole": 0.53, "correction_for_the_hole's_images_already_included_eV": -0.03}}, {"line": "F 1s", "atom": "F4", "which_is": "F in F3Si, bonded to Si", "atoms_like_it_with_itself": 1, "bond_lengths_ang": {"Si": [1.58]}, "height_over_the_clean_face's_outermost_heavy_atom_ang": 3.6, "binding_energy_eV": {"r²SCAN": 685.84, "RPBE": 685.8, "PBEsol": 685.83}, "shifts": [{"from": "free SiF4's F bonded to Si", "eV": {"r²SCAN": -3.81, "RPBE": -3.86, "PBEsol": -3.78}, "initial-state_part_in_r²SCAN_eV": -0.96, "final-state_part_in_r²SCAN_eV": -2.85}], "in_r²SCAN": {"bader_charge_without_and_with_the_hole_e": [-0.84, -0.05], "species'_gain_of_bader_electrons_with_the_hole": 0.62, "correction_for_the_hole's_images_already_included_eV": -0.12}}, {"line": "W 4f7/2", "atom": "W5", "which_is": "surface W bonded to 10 W, and to F of the species", "atoms_like_it_with_itself": 4, "bond_lengths_ang": {"W": "2.72 to 3.18", "species F": [2.38]}, "height_over_the_clean_face's_outermost_heavy_atom_ang": 0.1, "binding_energy_eV": {"r²SCAN": 31.36, "RPBE": 31.37, "PBEsol": 31.38}, "shifts": [{"from": "the substrate's own line", "eV": {"r²SCAN": -0.03, "RPBE": -0.02, "PBEsol": -0.01}, "initial-state_part_in_r²SCAN_eV": 0.13, "final-state_part_in_r²SCAN_eV": -0.16}], "in_r²SCAN": {"bader_charge_without_and_with_the_hole_e": [0.19, -0.39], "range_of_the_like_atoms'_initial-state_shifts_from_this_one_eV": [-0.04, 0.08], "correction_for_the_hole's_images_already_included_eV": 0.0}}, {"line": "W 4f7/2", "atom": "W6", "which_is": "surface W bonded to 10 W, and to Si of the species", "atoms_like_it_with_itself": 1, "bond_lengths_ang": {"W": "2.65 to 3.24", "species Si": [2.48]}, "height_over_the_clean_face's_outermost_heavy_atom_ang": 0.0, "binding_energy_eV": {"r²SCAN": 30.85, "RPBE": 30.88, "PBEsol": 30.89}, "shifts": [{"from": "the substrate's own line", "eV": {"r²SCAN": -0.54, "RPBE": -0.51, "PBEsol": -0.5}, "initial-state_part_in_r²SCAN_eV": -0.47, "final-state_part_in_r²SCAN_eV": -0.07}], "in_r²SCAN": {"bader_charge_without_and_with_the_hole_e": [0.01, -0.64], "correction_for_the_hole's_images_already_included_eV": 0.0}}], "agreement_of_the_functionals": {"shifts_whose_sign_they_agree_on": 5, "shifts_whose_sign_they_disagree_on": 0, "other_shifts_within_0.1_eV_of_zero_in_one_or_more": 1, "their_mean_span": "0.11 eV, or 4% of the shifts' mean size"}, "clean_face's_top_atoms'_binding_energies_in_r²SCAN_eV": ["W bonded to 10 W, 0.0 Å deep: 31.16", "W bonded to 14 W, 2.2 Å deep: 31.40"], "structure": {"about": "In Å, with z along the outward normal. The atoms with lines are numbered, and the rest of the species and the slab's nearest atoms follow.", "cell_ang": [[10.951, 0.0, 0.0], [-3.65, 10.325, 0.0], [0.0, 0.0, 21.0]], "atoms": ["Si1 0.00 0.00 0.00", "F2 -3.26 -0.75 -0.54", "F3 1.59 0.40 0.22", "F4 -0.63 0.43 1.39", "W5 0.00 -1.98 -2.16", "W6 -0.88 0.66 -2.22", "F 0.12 -1.65 0.20", "W -2.74 -1.99 -2.18", "W -3.67 0.61 -2.14", "W 1.85 0.61 -2.17", "W 0.01 1.91 -4.39", "W -1.83 3.20 -2.20", "W -1.84 -0.70 -4.37", "W -0.92 -3.26 -4.37", "W 0.90 -0.68 -4.37", "W 0.90 -4.56 -2.22", "W 2.74 -1.98 -2.24", "W -2.74 1.90 -4.37", "W 5.42 -2.00 -2.24", "W 0.90 3.21 -2.23", "W 1.81 -3.26 -4.37", "W -1.84 -4.55 -2.21"]}, "run_times": ["the ground state of a slab in VASP, in PBEsol and then RPBE and then r²SCAN (69 atoms): 6,804 s on 16 vCPUs (AMD EPYC).", "a core hole of a slab in VASP, in PBEsol and then RPBE and then r²SCAN, 6 runs (69 atoms): 3,456 to 17,537 s each on 16 vCPUs (AMD EPYC, Intel Xeon)."]}